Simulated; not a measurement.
{"step": "SiH2CH3* → CH3* + SiH2*", "face": "Ni(111)", "about": "Part of a network of reactions for the thermal atomic layer deposition of Ni on itself. The slab was cut from the crystal at rev-vdW-DF2's lattice (a = 3.497 Å), and is 6.1 Å thick, with its lowest 50% of atoms held. It's a magnet in rev-vdW-DF2, with up to 0.7 μB on an atom, and the learned potentials that proposed its structures take no spin. In rev-vdW-DF2's tests of this slab with Cl, CO and an adatom, a finer k-mesh than the energies' moved an energy of adsorption by up to 0.01 eV (0.8%), a wider cell (where the site was the same) by 0.007 eV (0.4%), and more held layers by 0.01 eV (0.6%), where the percentages are of those energies' mean size. r²SCAN+rVV10 makes the clean slab a stronger magnet than rev-vdW-DF2 does (0.81 μB an atom against 0.65), and can stand apart on it: counted from CH₄ and H₂, it puts a C atom 0.48 eV higher, against at most 0.13 on the pure metals without spin.", "method": "Plane-wave PAW DFT in our DFT code. rev-vdW-DF2 made the structures and vibrations, from starts that learned potentials proposed, and r²SCAN+rVV10, optB88-vdW and RPBE are single points on those structures. optB88-vdW is close kin to rev-vdW-DF2, so their agreement shows little, and RPBE has no dispersion, so it binds large fragments too weakly. A star marks what is adsorbed. Each fragment is alone in its cell on a clean face, where a film that grows is crowded and rough. Energies are electronic, with no zero-point energy unless they say so. The slab is Ni64, with its lowest 32 atoms held, in a cell of 0.85 nm² by 22.5 Å, with a dipole correction. Its k-mesh is 2×2 shifted for structures and 3×3 shifted for energies, which are extrapolated from a Gaussian smearing of 0.2 eV. Each energy had a search for lower electronic states. rev-vdW-DF2's also tested for a magnet, and the other methods have spin only where it found one. Wavenumbers are with the slab held still, so by the reduced mass the stretch of a bond to one of its atoms is too low, by up to about half where that atom is much the lighter. Reactants and products are each at their lowest found, and apart, from runs that aren't among those timed here. Atoms count as bonded within 1.22 times the sum of their covalent radii plus 0.1 Å, and hollows of different stacking aren't told apart.", "search": "The learned potential PET-MAD began 18 scans and 40 guesses with the bonds half made, and refined the lowest, which it also tried at 24 other places. Another learned potential climbed from 32 copies of the lowest tops. DFT tried 2 of the lowest paths, and a lower one may exist. Moves between sites and conformers are taken to be faster than the step. One calculator jumped between all these structures, which is the likely cause of any warning on its trajectory's energy.", "known_errors": ["Against 15 barriers of small molecules on Ru, Rh, Ir and NiAl, derived from measurements (three are those of functionals that match molecular beams, one of them RPBE), the mean absolute error was 0.41 eV (46% of the mean size) in rev-vdW-DF2, 0.50 (55%) in r²SCAN+rVV10, 0.35 (39%) in optB88-vdW and 0.16 (18%) in RPBE. On average rev-vdW-DF2 put the 7 from the gas 0.56 eV (77%) too low, the 5 splittings on the surface 0.29 eV (31%) too low and the 3 recombinations 0.28 eV (22%) too high. In rev-vdW-DF2, 29 differences between them of over 0.2 eV (0.87 on average) were 58% off, and 86% had the right sign. So rev-vdW-DF2 missed our pass mark (0.2 eV and 25%, with differences under 50% off and 85% right in sign). RPBE met it. Trends between faces are barely tested. No measured case had a halogen, a precursor or a large ligand, or was on Mo or a silicide.", "A random 162 steps were searched again on PET-MAD alone, about three times as hard and from another seed. In rev-vdW-DF2 its top was over 0.1 eV lower (about 14% of a typical barrier) in 24, and that much higher in 11. Only 10 of the lower ones were converged saddles that lead to the products, and those were at most 0.5 eV lower.", "As a test of the program alone, VASP made r²SCAN+rVV10 single points on the same structures for 1099 steps of smaller fragments without spin. Its barriers differed from our DFT code's by a mean 0.004 eV (0.6% of their mean size), and by at most 0.03."], "outcome": "The top is a saddle that was converged on DFT's forces, with a negative curvature along its mode. DFT relaxations from its two sides gave the structures before and after it. Those could stop at 0.05 eV/Å, so either may be a shelf and no true minimum.", "top_above_the_reactants_eV": {"rev-vdW-DF2": 1.0, "r²SCAN+rVV10": 1.05, "optB88-vdW": 0.99, "RPBE": 1.22, "range": "0.23 eV, 22% of their mean size (0.06 eV without RPBE)"}, "reaction_energy_eV": {"rev-vdW-DF2": 0.44, "r²SCAN+rVV10": 0.47, "optB88-vdW": 0.48, "RPBE": 0.75, "range": "0.31 eV, 58% of their mean size (0.04 eV without RPBE)", "signs": "agree"}, "rates": {"about": "By transition-state theory, at kT/h over the highest in free energy of the top and the two sides, with no tunnelling, diffusion or count of equivalent paths. Where two fragments meet, a constant is per site, and is to be multiplied by both coverages. The adsorbate's atoms vibrate harmonically on a rigid slab, with imaginary modes and those under 50 cm⁻¹ raised to that, which understates the entropy of what is loosely bound.", "°C": [200, 300, 400], "forward": {"rev-vdW-DF2_zero_point_change_to_the_top_eV": -0.02, "rev-vdW-DF2_prefactor_over_the_top_at_300_°C_per_s": "1.5e+12", "log10_rate_constant_per_s": {"rev-vdW-DF2": [1.7, 3.5, 4.8], "r²SCAN+rVV10": [1.1, 3.1, 4.4], "optB88-vdW": [1.8, 3.6, 4.9], "RPBE": [-0.6, 1.6, 3.2], "range": [2.4, 2.0, 1.7], "range_without_RPBE": [0.7, 0.5, 0.5]}}, "backward": {"rev-vdW-DF2_zero_point_change_to_the_top_eV": 0.04, "rev-vdW-DF2_prefactor_over_the_top_at_300_°C_per_s": "6.8e+12", "log10_rate_constant_per_s": {"rev-vdW-DF2": [6.4, 7.5, 8.3], "r²SCAN+rVV10": [6.2, 7.4, 8.2], "optB88-vdW": [6.9, 7.9, 8.7], "RPBE": [7.4, 8.4, 9.0], "range": [1.2, 1.0, 0.8], "range_without_RPBE": [0.7, 0.5, 0.5]}}}, "in_rev-vdW-DF2": {"apart": {"SiH2CH3*": "Si to 3 Ni; H to 1 Ni (×2)", "CH3*": "C to 3 Ni", "SiH2*": "Si to 3 Ni; H to 1 Ni"}, "along_the_path": {"before": {"eV_against_the_top_on_the_structures_mesh": -0.99, "parting_C1–Si5_Å": 1.87, "bonded": "Si to 3 Ni; H to 1 Ni (×2)"}, "top": {"eV_against_the_top_on_the_structures_mesh": 0.0, "parting_C1–Si5_Å": 2.38, "bonded": "C to 1 Ni; Si to 3 Ni; H to 1 Ni"}, "after": {"eV_against_the_top_on_the_structures_mesh": -0.17, "parting_C1–Si5_Å": 3.0, "bonded": "C to 2 Ni; H to 1 Ni (×2); Si to 3 Ni"}}, "at_the_top": {"bonds_to_the_slab_Å": {"C1–Ni(s)": [2.05], "Si5–Ni(s)": [2.17, 2.21, 2.21], "H6–Ni(s)": [1.57]}, "own_bonds_Å": {"C1–H2": 1.1, "C1–H3": 1.1, "C1–H4": 1.12, "C1–Si5": 2.38, "Si5–H6": 1.74, "Si5–H7": 1.49}, "bader_charge_e": 0.28, "bader_charges_e": {"C1": -0.34, "H2": 0.03, "H3": 0.02, "H4": 0.01, "Si5": 1.58, "H6": -0.41, "H7": -0.61}, "work_function_eV": {"clean": 5.33, "with_it": 4.68}, "d_band_centre_of_the_bonded_atoms_when_clean_eV": -1.46, "moment_of_the_cell_μB": {"clean": 41.45, "with_it": 40.08}, "largest_move_of_a_slab_atom_Å": 0.24, "wavenumbers_cm-1": "178i 120 177 197 213 359 385 400 508 605 690 701 902 1201 1343 1372 1600 2141 2686 2913 2998", "structure_Å": "C1 0.00 0.00 2.13; H2 0.62 0.70 2.71; H3 -0.80 -0.40 2.78; H4 0.64 -0.90 1.95; Si5 -1.74 1.55 1.67; H6 -3.09 0.45 1.63; H7 -1.78 1.84 3.13; Ni(s) -0.35 0.64 0.22; Ni(s) -1.65 2.91 -0.02; Ni(s) -2.97 0.64 0.08"}}, "run_times": ["a search for a fragment's poses with the learned potential PET-MAD (71 atoms): 220 s on 16 vCPUs (Intel Xeon).", "a search for a step's saddles with the learned potential PET-MAD (71 atoms): 2,079 s on 16 vCPUs (AMD EPYC).", "rev-vdW-DF2 search for a saddle and its ends in our DFT code, with the learned potential PET-MAD choosing the steps (71 atoms): 1,182 s on 16 vCPUs (AMD EPYC).", "rev-vdW-DF2 relaxation of a slab in our DFT code (64 atoms): 78 s on 16 vCPUs (AMD EPYC).", "rev-vdW-DF2 single point on a slab in our DFT code, with a search for lower electronic states, 3 runs (64 to 71 atoms): 145 to 168 s each on 16 vCPUs (AMD EPYC, Intel Xeon).", "r²SCAN+rVV10 single point on a slab in our DFT code, with a search for lower electronic states, 2 runs (64 to 71 atoms): 550 to 858 s each on 16 vCPUs (AMD EPYC, Intel Xeon).", "optB88-vdW single point on a slab in our DFT code, with a search for lower electronic states, 2 runs (64 to 71 atoms): 158 to 207 s each on 16 vCPUs (AMD EPYC, Intel Xeon).", "RPBE single point on a slab in our DFT code, with a search for lower electronic states, 2 runs (64 to 71 atoms): 316 to 424 s each on 16 vCPUs (Intel Xeon).", "searches for saddles and their ends with a learned potential, and not DFT (71 atoms): 31 s on one shared H100.", "rev-vdW-DF2 force constants of an adsorbate by finite differences in our DFT code, 2 runs (71 atoms): 382 to 491 s each on 16 vCPUs (AMD EPYC)."]}